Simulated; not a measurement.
{"conductor": "CuAl2 (θ phase)", "grain_boundary": "asymmetric 47° boundary (1 -1 0)/(-1 -5 2)", "series": ["Asymmetric high-angle grain boundaries in CuAl2 (θ phase)"], "method_of_the_energies": "Plane-wave PAW DFT in our DFT code, at 0 K, without vibrations or spin–orbit coupling. The periodic cell has 180 atoms, and two boundaries about 16 Å apart, which an inversion makes alike. r²SCAN relaxed its atoms (to 0.015 eV/Å, on a coarser mesh, and without the program's test for saddles) and its third vector. The energies are single points on a mesh of 116 k-points in the whole zone, in 2 layers along the normal, with a Gaussian smearing of 0.15 eV extrapolated to none, and with the search for lower electronic states on. Those in PBEsol and RPBE are on r²SCAN's structures, scaled evenly to each method's own bulk volume. The plane waves fade out smoothly around 450 eV in r²SCAN, 450 eV in PBEsol and 450 eV in RPBE. The boundary's energy is the excess over the perfect crystal, strained as each grain is, on the same k-points in the plane, so that much of their error cancels.", "method_of_the_resistance": "Landauer transmission at zero bias between two semi-infinite perfect crystals, from plane-wave PAW DFT in our DFT code, in r²SCAN, PBEsol and LAK (the meta-GGA of Lebeda, Aschebrock and Kümmel), all on one structure. The junction's potential comes from a slab of 267 atoms, with about 15 Å or more of each crystal, k-points that span 38 Å or more, a Gaussian smearing of 0.1 eV and no search for lower electronic states. Each crystal's potential comes from a bulk run of its own. The plane waves fade out smoothly around 450 eV in r²SCAN, 360 eV in PBEsol and 570 eV in LAK. The conductance per area, G, is averaged over the electrons' energies at 300 K, with the atoms at rest, and is summed over 62 inequivalent k-points in r²SCAN, on a fixed mesh of 12×10. With G₁ and G₂ the perfect crystals' ballistic conductances, the specific resistance is 1/G − (1/G₁ + 1/G₂)/2, a formula that takes the arriving electrons' directions to be randomised. 1 fΩ m² is 10⁻¹⁵ Ω m². The junction is one boundary of the periodic cell, cut midway to the next on each side, and not relaxed again. The program's second, refined self-consistent run was left out.", "structure_found_by": "Learned potentials only proposed the structures. 4 independent searches, and one more from their best, made 21,659 trials on the learned NEP89 and PET-MAD-XS, many with annealing, that varied the grains' slide and the boundary's number of atoms, and exchanged unlike atoms, at the crystal's own composition. The learned PET-MAD ranked the best, and another learned potential annealed the lowest again. r²SCAN relaxed 16 candidates, and this is the lowest that ended soundly, as the relaxation's mesh ranked them. No larger repeat was tried, and the search kept the boundary to a layer about 10 Å thick.", "tests": "These tests began from our usual meshes, which have a single layer of k-points along the normal. We tested one randomly drawn high-angle boundary in each of nine conductors, in r²SCAN. Grains about 1.7 times as thick changed the energy by at most 3%. Outside MoSi2, they changed the resistance by 4% in Cu and by under 2% in the rest. In six, 18 Å of each crystal in place of 11, and a finer sum over k-points, each changed the resistance by under 1%. MoSi2's changed by 7% with a longer slab and by 2% with a finer sum. Searches twice as long, from other seeds, changed the energy by at most 1.9% for eight boundaries in elemental metals and eight in compounds, but two of their resistances by 5 and 9%. For one boundary each in CoAl, RhAl, IrAl, NiSi and NiSi2, 22 Å of each crystal in place of 15 changed the resistance by at most 0.4%, though a crystal's potential had strayed by up to 0.5 eV. On 15 ordered grain boundaries in 11 conductors, 25 Å of each crystal in the slab changed the resistance by at most 0.5%. As a second code, SIESTA with TBtrans repeated 21 of our smaller general boundaries and faults in PBEsol, on the same structures and by the same formula. Of those, 9 had guests, and all were drawn at random. Our DFT code's whole resistance differed from SIESTA's by a median 0.9%, and by at most 19%.", "lab_check": "We found no usable measurement of the resistance of a boundary or fault in such a compound. On elemental metals' clean boundaries this method missed its lab check, as in earlier studies, since real polycrystals resisted up to several times as much. These energies haven't been compared with measurements.", "geometry": {"chosen": "At random, from the boundaries with unlike planes on the two sides that fit a small periodic cell, are turned by over 15° and lie over 10° from a symmetric one. It stands for a general boundary, but isn't a draw from a real film's.", "lower grain": {"plane": "(1 -1 0)", "along_x": "[-1 -1 -3]"}, "upper grain": {"plane": "(-1 -5 2)", "along_x": "[-1 -1 -3]"}, "disorientation_deg": 47, "that_smallest_equivalent_rotation's_axis_from_the_boundary's_normal_deg": 63, "largest_strain_of_either_grain_in_the_plane_percent": 0.34, "r²SCAN_lattice_constants_A": [6.001, 6.001, 4.8]}, "energy_J_m2": {"r²SCAN": 0.44, "PBEsol": 0.5, "RPBE": 0.4}, "resistance": {"r²SCAN": {"specific_resistance_fOhm_m2": 1.09, "conductance_per_fOhm_m2": 0.4578, "perfect_crystal's_ballistic_conductance_per_fOhm_m2": {"lower grain": 0.891, "upper grain": 0.943}, "percent_of_channels_reflected": {"lower grain": 48.6, "upper grain": 51.5}, "percent_that_must_reflect_for_want_of_a_channel_at_the_same_wavevector_of_this_cell": {"lower grain": 7.0, "upper grain": 12.0}, "change_in_the_resistance_on_every_other_k_point_percent": 1.2}, "PBEsol": {"specific_resistance_fOhm_m2": 1.03, "conductance_per_fOhm_m2": 0.4792, "perfect_crystal's_ballistic_conductance_per_fOhm_m2": {"lower grain": 0.917, "upper grain": 0.98}, "percent_of_channels_reflected": {"lower grain": 47.7, "upper grain": 51.1}, "percent_that_must_reflect_for_want_of_a_channel_at_the_same_wavevector_of_this_cell": {"lower grain": 6.0, "upper grain": 12.0}, "change_in_the_resistance_on_every_other_k_point_percent": 2.4}, "LAK": {"specific_resistance_fOhm_m2": 1.13, "conductance_per_fOhm_m2": 0.4463, "perfect_crystal's_ballistic_conductance_per_fOhm_m2": {"lower grain": 0.876, "upper grain": 0.926}, "percent_of_channels_reflected": {"lower grain": 49.0, "upper grain": 51.8}, "percent_that_must_reflect_for_want_of_a_channel_at_the_same_wavevector_of_this_cell": {"lower grain": 7.0, "upper grain": 12.0}, "change_in_the_resistance_on_every_other_k_point_percent": 0.5}}, "its_range_across_methods_as_percent_of_their_mean": 9.1, "resistivity_that_one_such_boundary_across_a_line_every_10_nm_would_add_uOhm_cm": {"r²SCAN": 10.9, "PBEsol": 10.3, "LAK": 11.3}, "resistance_over_that_of_a_wall_that_scatters_every_electron_at_random": {"r²SCAN": 1.0, "PBEsol": 0.98, "LAK": 1.0}, "copper_by_the_same_methods": {"of": "the mean of six asymmetric high-angle grain boundaries", "specific_resistance_fOhm_m2": {"r²SCAN": 0.185, "PBEsol": 0.184, "LAK": 0.19}, "this_one's_over_that": {"r²SCAN": 5.9, "PBEsol": 5.6, "LAK": 5.9}}, "another_form_of_this_boundary": {"about": "In r²SCAN, the highest form on which one of the searches ended, as the relaxation's mesh ranked them.", "energy_J_m2": 0.45, "specific_resistance_fOhm_m2": 1.13}, "the_boundary": {"about": "In r²SCAN, against the perfect crystal with as many atoms. An atom is disturbed if its dozen or so nearest neighbours lie, as a root mean square, over 0.24 Å from their places on either side, where one of the wrong element counts as missing.", "repeat's_area_A2": 81.6, "excess_volume_A3_per_A2": -0.02, "disturbed_atoms_per_nm2": 49.0, "thickness_of_their_layer_A": 9.0, "change_in_pairs_within_2.96_A_per_nm2": {"Al–Al": 25.7, "Al–Cu": -2.4, "Cu–Cu": 2.5}, "shortest_distances_A": {"Al–Al": {"here": 2.54, "in_the_bulk": 2.7}, "Al–Cu": {"here": 2.37, "in_the_bulk": 2.56}, "Cu–Cu": {"here": 2.39, "in_the_bulk": 2.4}}, "roomiest_hole's_distance_to_its_atoms_A": {"here": 2.19, "in_the_bulk": 1.85}}, "structure": {"repeat_in_the_plane_A": [[8.3572, 0.0, 0.0], [-0.1311, 9.7682, 0.0]], "lower_crystal": {"fills_the_heights_below_A": -0.385, "vectors_A": [[-4.1458, -2.442, 0.0], [4.2114, -2.442, 0.0], [2.0729, 1.221, 4.2409]], "atoms_A": [["Cu", 3.077, 4.274, 0.001], ["Cu", 1.004, 3.053, -0.001], ["Al", 2.365, 7.885, -2.12], ["Al", 1.65, 4.325, 2.12], ["Al", 3.044, 6.716, 0.769], ["Al", 0.971, 5.495, -0.769]]}, "atoms_between_A": [["Cu", 0.938, 7.938, -0.015], ["Cu", 1.006, 3.05, -0.004], ["Cu", 3.078, 4.275, -0.003], ["Cu", 5.215, 0.609, -0.002], ["Cu", 3.012, 9.159, 0.002], ["Cu", 5.149, 5.493, 0.003], ["Cu", 7.22, 6.718, 0.004], ["Cu", 7.288, 1.83, 0.015], ["Al", 3.043, 6.718, 0.747], ["Al", 7.186, 9.154, 0.762], ["Al", 3.109, 1.829, 0.764], ["Al", 7.258, 4.277, 0.764], ["Al", 1.582, 9.217, 2.102], ["Al", 0.285, 6.66, 2.104], ["Al", 1.652, 4.324, 2.105], ["Al", 4.511, 4.211, 2.111], ["Al", 4.434, 9.101, 2.12], ["Al", 0.347, 1.783, 2.12], ["Al", 5.797, 6.766, 2.122], ["Al", 5.862, 1.869, 2.128], ["Al", 3.065, 6.723, 3.444], ["Al", 7.151, 9.137, 3.458], ["Al", 7.244, 4.264, 3.469], ["Al", 3.121, 1.826, 3.478], ["Cu", 0.935, 7.936, 4.179], ["Cu", 3.092, 4.255, 4.204], ["Cu", 0.99, 3.063, 4.228], ["Cu", 3.015, 9.151, 4.236], ["Cu", 5.147, 5.486, 4.236], ["Cu", 5.215, 0.593, 4.257], ["Cu", 7.268, 1.822, 4.259], ["Cu", 7.211, 6.719, 4.271], ["Al", 1.026, 0.604, 4.819], ["Al", 1.0, 5.51, 4.847], ["Al", 5.169, 3.029, 5.007], ["Al", 5.091, 7.928, 5.031], ["Al", 2.424, 2.983, 6.329], ["Al", 3.701, 5.513, 6.33], ["Al", 2.369, 7.911, 6.336], ["Al", 7.892, 7.967, 6.34], ["Al", 6.534, 5.446, 6.341], ["Al", 8.014, 2.978, 6.397], ["Al", 3.825, 0.647, 6.41], ["Al", 6.595, 0.626, 6.457], ["Al", 1.062, 0.582, 7.396], ["Al", 0.965, 5.466, 7.441], ["Al", 5.153, 2.969, 7.652], ["Al", 5.109, 8.077, 7.687], ["Cu", 2.895, 4.241, 8.417], ["Cu", 7.324, 4.248, 8.441], ["Cu", 0.954, 7.912, 8.472], ["Cu", 5.119, 5.414, 8.489], ["Cu", 3.025, 9.277, 8.605], ["Cu", 7.187, 9.13, 8.626], ["Cu", 7.471, 1.79, 8.69], ["Al", 7.199, 6.675, 8.764], ["Al", 3.084, 6.714, 8.804], ["Al", 3.006, 2.004, 9.189], ["Al", 5.301, 0.578, 9.43], ["Al", 0.988, 0.334, 9.919], ["Cu", 1.068, 5.826, 9.942], ["Al", 0.587, 3.335, 10.061], ["Al", 5.952, 3.247, 10.228], ["Al", 5.114, 6.627, 10.702], ["Al", 3.126, 4.552, 10.817], ["Cu", 7.283, 5.287, 10.986], ["Cu", 3.252, 0.368, 11.062], ["Al", 7.858, 7.809, 11.071], ["Al", 2.378, 7.705, 11.2], ["Al", 7.258, 1.027, 11.492], ["Al", 5.118, 8.931, 11.894], ["Al", 1.732, 2.182, 12.143], ["Cu", 5.213, 4.605, 12.178], ["Cu", 0.953, 9.518, 12.231], ["Al", 4.525, 2.136, 12.233], ["Al", 1.009, 5.289, 12.483], ["Al", 7.325, 3.383, 12.806], ["Al", 3.732, 6.469, 13.222], ["Al", 6.604, 6.447, 13.234], ["Cu", 3.104, 4.02, 13.251], ["Cu", 7.22, 8.918, 13.261], ["Al", 3.047, 9.565, 13.613], ["Al", 0.973, 7.612, 13.885], ["Al", 5.894, 0.984, 14.253], ["Cu", 1.02, 3.418, 14.278], ["Cu", 5.147, 8.284, 14.324], ["Al", 0.401, 0.95, 14.347], ["Al", 5.223, 4.056, 14.644], ["Al", 3.133, 2.137, 14.965], ["Al", 7.94, 5.266, 15.271], ["Cu", 7.313, 2.791, 15.331], ["Cu", 3.07, 7.692, 15.368], ["Al", 2.434, 5.211, 15.398], ["Al", 7.252, 8.372, 15.739]], "upper_crystal": {"fills_the_heights_above_A": 15.869, "vectors_A": [[-8.3572, 0.0, 0.0], [0.1311, -9.7682, 0.0], [2.0477, 4.2791, 1.0577]], "atoms_A": [["Cu", -0.935, -3.292, 17.454], ["Cu", -2.998, -3.898, 18.515], ["Al", -1.662, -3.342, 13.273], ["Al", -2.368, -1.428, 18.465], ["Al", -0.982, -1.415, 15.722], ["Al", -3.047, -3.355, 16.016]]}}, "run_times": ["r²SCAN relaxation of the bulk, in our DFT code (6 atoms): 52 s on 16 vCPUs (AMD EPYC).", "r²SCAN relaxation of the two strained crystals, in our DFT code (6 atoms): 252 s on 16 vCPUs (AMD EPYC).", "search for the boundary's low forms, on the learned potentials NEP89, PET-MAD-XS and PET-MAD, 5 runs: 5,460 to 5,476 s each on 32 vCPUs (AMD EPYC).", "anneals by molecular dynamics, and relaxations with a learned potential, and not DFT, 2 runs (180 to 186 atoms): 269 to 304 s each on one shared H100.", "r²SCAN relaxation of a form of the boundary, in our DFT code, 16 runs (180 to 186 atoms): 182 to 1,042 s each on 32 vCPUs (AMD EPYC, Intel Xeon).", "r²SCAN single points of the grains' perfect crystals, in our DFT code (6 atoms): 24 s on 16 vCPUs (AMD EPYC).", "r²SCAN single point of the bicrystal, in our DFT code, 2 runs (180 to 186 atoms): 78 to 126 s each on one H100.", "r²SCAN single points of the grains' perfect crystals, in our DFT code (6 atoms): 16 s on one H100.", "PBEsol relaxation of the bulk, in our DFT code (6 atoms): 36 s on 16 vCPUs (AMD EPYC).", "PBEsol single point of the bicrystal, in our DFT code (180 atoms): 93 s on one H100.", "PBEsol single points of the grains' perfect crystals, in our DFT code (6 atoms): 12 s on one H100.", "RPBE relaxation of the bulk, in our DFT code (6 atoms): 35 s on 16 vCPUs (AMD EPYC).", "RPBE single point of the bicrystal, in our DFT code (180 atoms): 72 s on one H100.", "RPBE single points of the grains' perfect crystals, in our DFT code (6 atoms): 12 s on one H100.", "r²SCAN transmission in our DFT code, 2 runs (267 to 272 atoms): 77 to 91 s each on one H100.", "PBEsol transmission in our DFT code (267 atoms): 71 s on one H100.", "LAK transmission in our DFT code (267 atoms): 112 s on one H100."]}